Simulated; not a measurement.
{"formula": "Na2Ba2UO2S4", "space_group": "P-1", "property": "point defect", "of": {"defect": "F on O's site"}, "method": {"name": "HSE06 supercell at one k-point, with the atoms held where r²SCAN left them after a search in PBEsol, and corrected for its size", "program": "VASP 6.6.1, with our DFT code for the band gap and the permittivities, and pydefect 0.10.1 for the correction"}, "notes": ["Charges from +1 to −1 were calculated, in a supercell of 55 atoms whose images lie 10.6 Å apart. There, at one mean-value k-point, away from Γ, VASP relaxed eleven defect structures with PBEsol, and then, with r²SCAN, the best at each charge that the defect held. A relaxation stops, often at its first step in the second functional, once it is predicted to gain under 4 meV more in the first or 8 meV in the second, and that gain is counted. One that runs out of steps may have up to 50 meV left. The size correction (after Kumagai and Oba) uses a static permittivity of 10.6 to 15.3 by axis.", "Only the nearest neighbours are listed, so longer bonds may be left out.", "The remaining notes are on the crystal's structure and ground state.", "The gap in r²SCAN is typically 20 to 30% too narrow, by our tests."], "caution": "Some of these results are doubtful; see the notes after them.", "structure": {"cell": {"a": 6.394, "b": 6.744, "c": 6.793, "alpha": 81.21, "beta": 67.13, "gamma": 72.77}, "sites": [["Na", "2i", 0.1291, 0.4063, 0.2104], ["Ba", "2i", 0.4187, 0.8095, 0.3247], ["U", "1a", 0, 0, 0], ["O", "2i", 0.2353, 0.0845, 0.0445], ["S", "2i", 0.1016, 0.1988, 0.6177], ["S", "2i", 0.319, 0.6576, 0.8196]], "relaxed_in": "r²SCAN", "starting_structure": "a measured one from the Crystallography Open Database"}, "values": {"host_band_gap_eV": 2.56, "stable_charges": [1, 0], "transition_levels": [{"charges": "+1/0", "above_valence_band_eV": 0.7, "below_conduction_band_eV": 1.86}]}, "ground_state": {"method": "r²SCAN", "program": "our DFT code", "energy_above_hull_meV_per_atom": 0, "magnetic_order": "none"}, "notes_on_the_results": {"notes": ["VASP then ran HSE06 on two of the defect's structures and on the perfect cell, with the atoms held. Those are the states that were stable in r²SCAN or might become so, and the hybrid hasn't tested any other charge. The valence-band top is the perfect cell's highest level, moved by r²SCAN's step from its k-point to the true top, and the gap of 2.6 eV is HSE06's by our DFT code. These values leave out spin–orbit coupling, which narrows the ground state's gap by 0.07 eV.", "As the Fermi level rises through the gap, the defect's charge goes from +1 to 0. (+1/0) lies 0.70 eV above the valence-band top and 1.86 eV below the conduction-band bottom. No negative state was found to be stable in the gap.", "Counting from the valence-band top, the study from r²SCAN's energies, in the same gap, has (+1/0) at 0.89 eV.", "At a charge of +1, it has 1 U at 2.21 Å, 1 Na at 2.30 Å and 2 Ba at 2.79 Å, where O had 1 U at 1.90 Å, 1 Na at 2.39 Å and 2 Ba at 2.79 Å. At a charge of 0, with one unpaired electron and 88% of the atoms' spin on one U, it has 1 U at 2.24 Å, 1 Na at 2.27 Å and 2 Ba at 2.75 Å, where O had 1 U at 1.90 Å, 1 Na at 2.39 Å and 2 Ba at 2.79 Å, and lies 0.3 Å off the site.", "Much of the conduction-band bottom lies on U, whose 5f levels r²SCAN misplaces, so the defect's levels are less sure than usual. At a charge of −1 the extra electrons spread widely from each of the search's usual starting structures that settled in PBEsol, whose conduction band lies too low. A DX centre isn't ruled out.", "HSE06 often makes so wide a gap too narrow, by a few tenths of an eV or, in the widest, by over 2 eV, so levels may lie further from one edge or both than is given, and one just inside the true gap may be missed."], "on_the_method": {"known_error": "Twenty donors' levels were 0.13 eV from measured ones on average, but the eight deeper than 0.1 eV were 0.3 off and the worst 1.2."}}, "run_times": {"this_property": ["Our DFT code, r²SCAN single point (11 atoms, 36 k-points): 7 s on 4 vCPUs (AMD EPYC).", "Our DFT code, HSE06 single point with band energies (11 atoms, 75 k-points, bands at 4 k-points): 3.0 min on 32 vCPUs (AMD EPYC).", "Our DFT code, r²SCAN single point with band energies (11 atoms, 80 k-points, bands at 4 k-points): 20 s on 4 vCPUs (AMD EPYC).", "Our DFT code, r²SCAN DFPT Γ-point phonons, permittivity and Born charges with their ground state (11 atoms, 120 k-points, 288-point k-mesh for the field's response in a reduced basis, 8×8×8 k-mesh for the sum of the electric susceptibility): 7.3 min on 16 vCPUs (AMD EPYC).", "pydefect, finite-size charge corrections, 12 runs: 2 to 3 s each on 4 vCPUs, summing to 26 s.", "Its runs, timed or not, include those on the perfect crystal, and the semilocal search for the defect's structures."]}}